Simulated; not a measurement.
{"title": "Later ligand exchange, on hydroxylated α-Al₂O₃(0001), with 15.3 bridging OH per nm²: first TiCl₄ binds at O–H and loses Cl as HCl; then the grafted group loses Cl as HCl to another O–H; and in this step the grafted group loses Cl as HCl to another O–H", "sort": "later ligand exchange", "process": "Steps of this sort occur in a precursor's half-cycle of atomic layer deposition. These molecules and this surface are one of many combinations that were calculated for comparison, and need not be a working process.", "equation": "O–H* + (O)₂TiCl₂* → (O)₃TiCl* + HCl", "notation": "A star marks what is bound to the surface. The atoms before a grafted atom count the surface's hydrogens that its ligands have taken, and it may be bonded to more.", "surface": "hydroxylated α-Al₂O₃(0001), with 15.3 bridging OH per nm², carrying the product of O–H* + TiCl₄ → O–TiCl₃* + HCl, and then of O–H* + O–TiCl₃* → (O)₂TiCl₂* + HCl. Its Ti atom is bonded to two O and one OH of the face's own", "molecules": ["TiCl₄, titanium tetrachloride", "HCl, hydrogen chloride"], "series": [{"series": "on several surfaces: first TiCl₄ binds at X–H and loses Cl as HCl; then the grafted group loses Cl as HCl to another X–H; and in this step the grafted group loses Cl as HCl to another X–H", "what_changes": "the surface", "here": "hydroxylated α-Al₂O₃(0001), with 15.3 bridging OH per nm²"}, {"series": "on hydroxylated α-Al₂O₃(0001), with 15.3 bridging OH per nm²: first MCl₄ binds at O–H and loses Cl as HCl; then the grafted group loses Cl as HCl to another O–H; and in this step the grafted group loses Cl as HCl to another O–H", "what_changes": "the central atom M", "here": "Ti"}, {"series": "on hydroxylated α-Al₂O₃(0001), with 15.3 bridging OH per nm²: first TiL₄ binds at O–H and loses L as HL; then the grafted group loses L as HL to another O–H; and in this step the grafted group loses L as HL to another O–H", "what_changes": "the ligand L", "here": "Cl"}, {"series": "on hydroxylated α-Al₂O₃(0001), with 15.3 bridging OH per nm²: TiCl₄ loses one Cl after another, the first as it arrives from the gas", "what_changes": "the number of ligands already lost", "here": 2}], "method": {"slab": "The slab was cut from the bulk crystal, with 4 Al–O₃–Al layers, of which the lowest is held. Each outer Al was replaced by three H. Its back is bare and relaxed. The cell has r²SCAN+rVV10's own lattice constants. For this record DFT relaxed all but the 35 held atoms of the slab's 155 (Al₄₉TiH₁₉O₈₄Cl₂), in a periodic cell of 12.58 by 12.58 Å at 120° (1.37 nm²) that is 22.5 Å high.", "dft": "Plane-wave PAW DFT in our DFT code, with a cutoff of 540 eV (around which the plane waves fade out), the Γ point alone, Gaussian smearing of 0.01 eV and a dipole correction. Each gas is one molecule in a box, at the same cutoff. Structures were converged on r²SCAN+rVV10's own forces, to 0.03 eV/Å unless a doubt says otherwise, by our optimiser, in which a learned potential only chooses the next point. Each energy is then a single point with a search for lower electronic states, magnetic ones included. The values in HSE06-D3(BJ), rev-vdW-DF2, RPBE and ωB97M-V are such single points on r²SCAN+rVV10's structures, and not those methods' own minima or saddles. RPBE has no dispersion term, so can put a state that dispersion binds, as it does a large adsorbed molecule, far too high.", "search": "Paths were searched with the potential PET-MAD (PET-MAD-S 1.6, learned from r²SCAN without spin), with D3(BJ) added. From 18 choices of reacting atoms it relaxed 196 poses with the bonds half made, tried to climb from 34 of them to saddles, and drove the bonds from 20 other starts, and found 20 paths, repeats included. The choices were of these sorts: at an OH bonded to two Al and one Ti, with that group's own hydrogen; at an OH bonded to two Al, with that group's own hydrogen; at an OH bonded to two Al and one Ti, with the proton of a neighbour, an OH bonded to two Al; at an OH bonded to two Al, with the proton of a neighbour, an OH bonded to two Al. A second learned potential made 142 further searches for saddles. 6 of the lowest paths were then tried in DFT. The record gives one that runs downhill from the gas if there is one, and otherwise the lowest, preferring those without side reactions. Each saddle has a negative curvature in DFT, and was followed down on both sides. A lower path, or another reaction altogether, may exist.", "zero_point_terms": "They are harmonic, from the vibrations of 12 atoms at and around the reacting bonds, with all the others held. Each is for r²SCAN+rVV10's own states, and needn't suit a method whose value is between others.", "warnings": "The optimiser's points go through the program's interface for dynamics, which can warn of a trajectory's energy whenever the search jumps to an unrelated structure. A real change of electronic state at a given structure shows against its single point, and is then listed as a doubt."}, "known_errors": ["This sort of step missed our check against measurements. Against 4 measured apparent activation energies, of silanes with silica's OH and of water with Al–CH₃, with zero-point terms added, r²SCAN+rVV10 was off by 0.27 eV on average (31% of their mean size), and too low in 2. On the same structures the error was 0.26 eV (30%) in HSE06-D3(BJ), 0.28 eV (33%) in rev-vdW-DF2, 0.48 eV (56%) in RPBE. Of 5 differences over 0.3 eV between those cases, r²SCAN+rVV10 had the right sign in 3, and was off by 0.45 eV (55%) on average. One reference was measured in supercritical CO₂, and one is our slope through two measured rates. No barrier of a metal precursor, or on a nitride, was checked. As a rough test of energies, one molecule's ligand exchanges in r²SCAN+rVV10 released this share of a whole cycle's measured heat, which includes the film's condensation: 72% for Al₂O₃.", "In 97 random steps of this kind, searched with one potential, a second search with twice the tries found a path more than 0.1 eV lower, or one with no barrier, in 16, where barriers averaged 0.9 eV. Three slower ones hadn't ended, and neither search can find a mechanism that wasn't among its routes.", "On our structures, mostly of non-metals, VASP's single points repeated 133 of r²SCAN+rVV10's barriers to 0.008 eV on average (1% of their mean size), and 159 reaction energies to 0.012 eV (1%). A finer k-mesh moved such values by under 0.01 eV on average (under 1%), and by 0.17 eV at most.", "Energies are electronic ones, extrapolated to no smearing, with no zero-point, thermal or entropy terms and no spin–orbit coupling. They hold for this slab and coverage, and the slab's size wasn't varied for this case."], "doubts": ["Some of these results are doubtful; see the notes after them."], "reacting_bonds": {"site_and_mechanism": "at an OH bonded to two Al and one Ti, with the proton of a neighbour, an OH bonded to two Al", "bonds_to_form": ["H148–Cl155"], "bonds_to_break": ["O127–H148"], "pairs_that_the_search_drew_together": ["H134–O127"], "bonds_free_to_break_or_stay": ["Ti153–Cl155", "O113–H134"]}, "outcome": "One saddle was found on the path. After that the atoms had to be dragged into the product's bonding, and fell out of it when they were let go, so the path's end is no minimum. The path's end lies 0.42 eV above the saddle, so the whole step needs more than its barrier. The path's largest rise is from the surface before the step to the products apart.", "values": [{"quantity": "barrier, for a part of the step", "definition": "The energy of the saddle less that of the surface before the step. The path itself starts 0.39 eV above the latter, and no barrier between those two was calculated.", "eV": {"r²SCAN+rVV10": 0.46, "HSE06-D3(BJ)": 0.44, "rev-vdW-DF2": 0.39, "RPBE": 0.39, "ωB97M-V": 0.51}, "agreement": "The slab's 4 methods with dispersion span 0.12 eV, or 26% of r²SCAN+rVV10's value.", "zero_point_term_to_add_eV": {"r²SCAN+rVV10": -0.06}}, {"quantity": "largest rise", "definition": "Each method's own largest rise from one state to a later one, between the reactants and the products, among the states that it calculated. In r²SCAN+rVV10 it's from the surface before the step to the products apart.", "eV": {"r²SCAN+rVV10": 1.11, "HSE06-D3(BJ)": 1.09, "rev-vdW-DF2": 0.98, "RPBE": 0.46, "ωB97M-V": 1.05}, "agreement": "The slab's 4 methods with dispersion span 0.13 eV, or 12% of r²SCAN+rVV10's value.", "zero_point_term_to_add_eV": {"r²SCAN+rVV10": -0.16}}, {"quantity": "reaction energy", "definition": "The energy of the products apart less that of the surface before the step. It's negative where the step releases energy. The surface after was relaxed from this path's end, and may not be in its lowest form.", "eV": {"r²SCAN+rVV10": 1.11, "HSE06-D3(BJ)": 1.09, "rev-vdW-DF2": 0.98, "RPBE": 0.46, "ωB97M-V": 1.05}, "agreement": "The slab's 4 methods with dispersion agree on the sign, and span 0.13 eV, or 12% of r²SCAN+rVV10's value. RPBE, without dispersion, has the same sign as r²SCAN+rVV10.", "zero_point_term_to_add_eV": {"r²SCAN+rVV10": -0.16}}], "notes": ["Where two minima follow each other on the path, the saddle between them wasn't located. They can differ in conformation or in bonding.", "A separate search over sites and conformers found no product of this equation alone that lies more than 0.05 eV below this path's.", "No rate is given, since the barrier or the vibrations that were calculated don't support one."], "states": {"about": "All of these are r²SCAN+rVV10's, unless a key names another method. An atom's number is its place in the cell, and a bonded neighbour is any atom within about 1.3 times the sum of the covalent radii, which at a saddle can be a mere contact. Energies count from the surface before the step, with any arriving gas far away. An imaginary wavenumber is from DFT's curvature along a direction that the optimiser's model gave, so its size is a lower limit. Stiff vibrations are the harmonic ones above 1300 cm⁻¹, of the atoms around the reacting bonds alone. A slab's gap and edges are those of the whole thin slab at its k-points, surface states and underside included, so they aren't the material's own. Where a molecule has no bound empty level, its LUMO is a state of its box. The dipole is the whole cell's, and is positive where its positive end is on top.", "in_order": [{"state": "the surface before the step", "is": "a minimum", "energy_eV": 0.0, "lengths_Å": {"H148–Cl155": 6.83, "O127–H148": 0.97, "H134–O127": 2.19, "Ti153–Cl155": 2.34, "O113–H134": 0.97}, "stiff_vibrations_per_cm": [3572, 3601], "bonded_neighbours_Å": {"O113": "H134 0.97, Al109 1.87, Al99 2.07, Ti153 2.10", "O127": "H148 0.97, Al108 1.83, Al99 1.91", "H134": "O113 0.97", "H148": "O127 0.97", "Ti153": "O132 1.77, O121 1.78, O113 2.10, Cl155 2.34, Cl154 2.39", "Cl155": "Ti153 2.34"}, "bader_charges_e": {"O113": -1.43, "O127": -1.5, "H134": 0.62, "H148": 0.63, "Ti153": 2.23, "Cl155": -0.67}, "gap_eV": {"r²SCAN+rVV10": 3.57, "HSE06-D3(BJ)": 4.88}, "band_edges_from_the_vacuum_eV": {"r²SCAN+rVV10": {"highest_filled": -6.93, "lowest_empty": -3.36}, "HSE06-D3(BJ)": {"highest_filled": -7.69, "lowest_empty": -2.81}}, "dipole_e_Å": -0.19}, {"state": "the path's start", "is": "a minimum", "energy_eV": 0.39, "lengths_Å": {"H148–Cl155": 2.34, "O127–H148": 0.99, "H134–O127": 1.0, "Ti153–Cl155": 2.57, "O113–H134": 2.72}}, {"state": "the saddle", "is": "a saddle", "energy_eV": 0.46, "lengths_Å": {"H148–Cl155": 1.88, "O127–H148": 1.05, "H134–O127": 0.99, "Ti153–Cl155": 3.13, "O113–H134": 2.74}, "angles_deg": {"O127–H148–Cl155": 171, "Ti153–Cl155–H148": 90}, "imaginary_wavenumber_per_cm": 59, "stiff_vibrations_per_cm": [1646, 2353, 3243], "bonded_neighbours_Å": {"O113": "Al109 1.81, Al99 1.91, Ti153 1.82", "O127": "H134 0.99, H148 1.05, Al108 1.94, Al99 2.12", "H134": "O127 0.99", "H148": "O127 1.05", "Ti153": "O121 1.79, O132 1.80, O113 1.82, Cl154 2.30", "Cl155": "none"}, "bader_charges_e": {"O113": -1.44, "O127": -1.41, "H134": 0.67, "H148": 0.62, "Ti153": 2.24, "Cl155": -0.74}, "gap_eV": {"r²SCAN+rVV10": 3.84, "HSE06-D3(BJ)": 5.0}, "dipole_e_Å": -0.43}, {"state": "intermediate 1", "is": "a minimum", "energy_eV": 0.22, "lengths_Å": {"H148–Cl155": 1.75, "O127–H148": 1.07, "H134–O127": 0.99, "Ti153–Cl155": 4.59, "O113–H134": 2.77}}, {"state": "the path's end", "is": "no minimum, but the point to which the atoms were dragged", "energy_eV": 0.88, "lengths_Å": {"H148–Cl155": 1.29, "O127–H148": 2.85, "H134–O127": 0.97, "Ti153–Cl155": 5.39, "O113–H134": 2.72}}, {"state": "the surface after the step", "is": "a minimum", "lengths_Å": {"H134–O127": 0.97, "O113–H134": 2.72}, "stiff_vibrations_per_cm": [3637], "bonded_neighbours_Å": {"O113": "Ti153 1.78, Al109 1.84, Al99 1.97", "O127": "H134 0.97, Al108 1.81, Al99 1.90", "H134": "O127 0.97", "Ti153": "O121 1.78, O113 1.78, O132 1.80, Cl154 2.27"}, "bader_charges_e": {"O113": -1.39, "O127": -1.5, "H134": 0.63, "Ti153": 2.21}, "gap_eV": {"r²SCAN+rVV10": 4.29, "HSE06-D3(BJ)": 5.59}, "band_edges_from_the_vacuum_eV": {"r²SCAN+rVV10": {"highest_filled": -6.41, "lowest_empty": -2.12}, "HSE06-D3(BJ)": {"highest_filled": -7.16, "lowest_empty": -1.57}}, "dipole_e_Å": 0.2}, {"state": "the leaving gas", "is": "a molecule of HCl", "lengths_Å": {"H148–Cl155": 1.28}, "stiff_vibrations_per_cm": [2970], "bonded_neighbours_Å": {"H148": "Cl155 1.28", "Cl155": "H148 1.28"}, "bader_charges_e": {"H148": 0.29, "Cl155": -0.29}, "homo_lumo_gap_eV": {"r²SCAN+rVV10": 7.77, "HSE06-D3(BJ)": 8.29}}]}, "structures": {"about": "Positions in Å of the reacting groups and the atoms that hold them, with the vacuum along +z. The slab is periodic in its plane, so two bonded atoms may be printed a cell apart. The minima and saddles are r²SCAN+rVV10's.", "the path's start": "Al99 2.61 0.57 11.29; Al108 4.51 -1.57 11.71; Al109 3.58 3.12 11.69; O113 2.40 2.02 12.49; O121 0.65 4.12 12.56; O127 4.16 0.09 12.74; O132 -0.33 1.54 12.61; H134 4.83 0.83 12.70; H148 3.64 0.23 13.57; Ti153 0.90 2.54 13.44; Cl154 -0.43 3.25 15.28; Cl155 2.06 1.00 15.12", "the saddle": "Al99 2.63 0.55 11.31; Al108 4.51 -1.57 11.71; Al109 3.59 3.12 11.70; O113 2.42 2.02 12.53; O121 0.64 4.13 12.57; O127 4.14 0.05 12.71; O132 -0.34 1.55 12.61; H134 4.85 0.75 12.68; H148 3.66 0.17 13.62; Ti153 0.92 2.57 13.39; Cl154 -0.03 3.06 15.43; Cl155 2.56 0.52 15.11", "the surface after the step": "Al99 2.71 0.51 11.39; Al108 4.50 -1.53 11.72; Al109 3.60 3.13 11.71; O113 2.44 2.02 12.62; O121 0.60 4.20 12.62; O127 4.06 -0.02 12.61; O132 -0.37 1.56 12.62; H134 4.78 0.63 12.69; Ti153 0.92 2.61 13.32; Cl154 0.73 2.53 15.58"}, "notes_on_the_results": {"doubts": ["Another proposed path, which might be lower, came to nothing in DFT. It reacted in another way first.", "The path starts where O113–H134 parted already. No path up to there was converged, so a higher saddle may come first."]}, "run_times": ["search for the lowest product with the learned potential PET-MAD and D3(BJ), 3 runs (155 to 159 atoms): 355 to 635 s each on 16 vCPUs (AMD EPYC, Intel Xeon).", "first guesses at the step's saddles with the learned potential PET-MAD and D3(BJ), 3 runs (155 to 159 atoms): 526 to 742 s each on 16 vCPUs (AMD EPYC).", "relaxations with a learned potential, and not DFT, 3 runs (153 to 157 atoms): 13 to 44 s each on one shared H100.", "checks of the proposed structures with the learned potential PET-MAD and D3(BJ), 4 runs (155 to 159 atoms): 40 to 183 s each on 8 vCPUs (AMD EPYC, Intel Xeon).", "r²SCAN+rVV10 relaxation in our DFT code, with the learned potential PET-MAD choosing the steps, 17 runs (153 to 157 atoms): 35 to 303 s each on 16 vCPUs (AMD EPYC, Intel Xeon).", "r²SCAN+rVV10 single point in our DFT code, with a search for lower electronic states, 22 runs (153 to 157 atoms): 46 to 267 s each on 16 vCPUs (AMD EPYC, AMD EPYC 9755, Intel Xeon, Intel Xeon 6975P-C).", "r²SCAN+rVV10 relaxation of a molecule in our DFT code, with the learned potential PET-MAD choosing the steps, 2 runs (2 to 5 atoms): 11 to 19 s each on 8 vCPUs (AMD EPYC).", "r²SCAN+rVV10 single point of a molecule in our DFT code, with a search for lower electronic states, 2 runs (2 to 5 atoms): 13 to 27 s each on 8 vCPUs (AMD EPYC).", "relaxations with the learned potential PET-MAD and D3(BJ), 3 runs (153 to 157 atoms): 58 to 117 s each on 16 vCPUs (AMD EPYC, Intel Xeon).", "search for the step's paths with the learned potential PET-MAD and D3(BJ) (155 atoms): 3,740 s on 16 vCPUs (AMD EPYC).", "searches for saddles and their ends with a learned potential, and not DFT, 3 runs (155 atoms): 10 to 117 s each on one shared H100.", "turning groups about their bonds, with no energies: 2 s on 4 vCPUs (AMD EPYC).", "r²SCAN+rVV10 search for saddles and their ends in our DFT code, with the learned potential PET-MAD choosing the steps (155 atoms): 3,650 s on 16 vCPUs (Intel Xeon).", "rev-vdW-DF2 single point of a molecule in our DFT code, with a search for lower electronic states (2 atoms): 12 s on 8 vCPUs (AMD EPYC).", "RPBE single point of a molecule in our DFT code, with a search for lower electronic states (2 atoms): 9 s on 8 vCPUs (AMD EPYC).", "HSE06-D3(BJ) single point of a molecule in our DFT code, with a search for lower electronic states (2 atoms): 12 s on 8 vCPUs (AMD EPYC).", "ωB97M-V single point of a molecule in our DFT code, with a search for lower electronic states (2 atoms): 31 s on 8 vCPUs (AMD EPYC).", "rev-vdW-DF2 single point in our DFT code, with a search for lower electronic states (155 atoms): 239 s on 16 vCPUs (Intel Xeon).", "RPBE single point in our DFT code, with a search for lower electronic states (155 atoms): 80 s on 16 vCPUs (Intel Xeon).", "HSE06-D3(BJ) single point in our DFT code, with a search for lower electronic states (155 atoms): 13 s on one H100.", "ωB97M-V single point in our DFT code, with a search for lower electronic states (155 atoms): 23 s on one H100.", "rev-vdW-DF2 single points on 2 structures in our DFT code, with a search for lower electronic states (155 atoms): 379 s on 16 vCPUs (Intel Xeon).", "RPBE single points on 2 structures in our DFT code, with a search for lower electronic states (155 atoms): 53 s on 16 vCPUs (AMD EPYC).", "HSE06-D3(BJ) single points on 2 structures in our DFT code, with a search for lower electronic states (155 atoms): 26 s on one H100.", "ωB97M-V single points on 2 structures in our DFT code, with a search for lower electronic states (155 atoms): 43 s on one H100.", "r²SCAN+rVV10 force constants by finite differences in our DFT code, 3 runs (153 to 155 atoms): 420 to 891 s each on 16 vCPUs (AMD EPYC, Intel Xeon).", "r²SCAN+rVV10 force constants by finite differences in our DFT code (2 atoms): 22 s on 8 vCPUs (AMD EPYC)."]}